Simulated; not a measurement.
{"formula": "CrO(OH)", "space_group": "R3m", "property": "electric field gradients and quadrupole couplings", "method": {"name": "r²SCAN+U+rVV10 (U = 1 eV on Cr)", "program": "dft", "known_error": "In our tests on 74 crystals, none a known magnet or with a U, 83 quadrupole couplings lay typically 10% from the measured ones, but small ones can be far off, and in four salts with nearly degenerate d orbitals Fe's Mössbauer splittings were mostly 1.6 to 3 times too large."}, "notes": ["The gradients are for atoms at rest. Vzz is the tensor's principal value of largest size. A coupling is the size of eQVzz/h, for the isotope's tabulated quadrupole moment Q (Stone, IAEA, INDC(NDS)-0833, 2021). A site's number counts its element's sites in the structure's order.", "The gradients are those of the magnetic state, whose order, uneven filling of the orbitals or slight distortion can give a site a gradient or an asymmetry that the structure's symmetry forbids. Where it makes a site's atoms differ, the largest is given. An NQR line leaves out the hyperfine field of that order, which would split it.", "Our tests had no ²H. Where water or a CH₃, NH₃ or NH₄ group turns, a measured coupling is an average, and can be far smaller.", "The remaining notes are on the crystal's structure and ground state.", "A real form can lie above another if it is made at high pressure or temperature. DFT can also misrank two forms, as r²SCAN puts rutile above anatase, and hcp Co above bcc.", "In our tests on oxides, the gap in r²SCAN with a U missed measured ones by 0.5 eV on average, and was about as often too wide as too narrow.", "r²SCAN+U+rVV10 can choose the wrong magnetic order, or give one to a crystal that really has none."], "caution": "The crystal's structure or ground state is in some doubt; see the notes after the results.", "structure": {"cell": {"a": 2.978, "c": 13.428}, "sites": [["Cr", "3a", 0, 0, 0], ["O", "3a", 0, 0, 0.4051], ["O", "3a", 0, 0, 0.5892], ["H", "3a", 0, 0, 0.5107]], "relaxed_in": "r²SCAN+U+rVV10 (U = 1 eV on Cr)", "starting_structure": "a measured one, of the deuterated compound, from the Crystallography Open Database"}, "values": {"sites": {"Cr": {"Vzz_1e21_V_per_m2": 1.32, "asymmetry": 0.35, "isotope": "53Cr", "quadrupole_coupling_size_MHz": 4.8, "highest_NQR_line_MHz": 2.45}, "O1": {"Vzz_1e21_V_per_m2": -0.76, "asymmetry": 0.27, "Vzz_axis": "towards a neighbouring H", "isotope": "17O", "quadrupole_coupling_size_MHz": 0.468, "highest_NQR_line_MHz": 0.138}, "O2": {"Vzz_1e21_V_per_m2": 5.76, "asymmetry": 0.03, "Vzz_axis": "along c (towards a neighbouring H)", "isotope": "17O", "quadrupole_coupling_size_MHz": 3.57, "highest_NQR_line_MHz": 1.07}, "H": {"Vzz_1e21_V_per_m2": 1.46, "asymmetry": 0.0, "isotope": "2H", "quadrupole_coupling_size_MHz": 0.101, "highest_NQR_line_MHz": 0.076}}}, "ground_state": {"method": "r²SCAN+U+rVV10", "program": "dft", "energy_above_hull_meV_per_atom": 20, "magnetic_order": "antiferromagnetic"}, "notes_on_the_results": {"notes": ["By Löwdin's projections, O1's p orbital along the axis of Vzz holds 1.67 electrons, and the two across it 1.69 each on average; O2's p orbital along the axis of Vzz holds 1.57 electrons, and the two across it 1.76 each on average. These counts move charge from anions to cations, so they compare only between sites with like neighbours, and to about 0.03 electron. In our tests an imbalance of under 0.2 electron followed the gradient poorly.", "The remaining notes are on the crystal's structure and ground state.", "The crystal lies 20 meV per atom above another structure of this formula, a measured one (COD 1008756) in space group Pmn2_1.", "In its magnetic order, a distortion strains the crystal by up to 0.6%, which is averaged out in the structure that is given."]}, "run_times": {"this_property": ["r²SCAN+U+rVV10 single point with electric field gradients (8 atoms, 800 k-points, spin-polarised): 39 s on 16 vCPUs (AMD EPYC).", "r²SCAN+U+rVV10 single point (8 atoms, 800 k-points, spin-polarised): 37 s on 16 vCPUs (AMD EPYC).", "Together these used 20 vCPU-minutes."]}}